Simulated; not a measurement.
{"formula": "CdZn4S5", "space_group": "P3m1", "property": "doping limits", "method": {"name": "r²SCAN supercells of the charged native defects, at one k-point, corrected for their size, and set against HSE06's band edges", "program": "VASP 6.6.1, with our DFT code for the band edges and the permittivity, and pydefect 0.10.1 for the correction", "known_error": "Where two crystals' limits differed by 0.75 eV or more, the one with the lower value had reached the higher measured carrier density in 26 of 26 p-type pairs, mostly against three oxides, and 36 of 47 n-type ones, and in wide gaps the limits can be too hopeful by 0.7 eV or more."}, "notes": ["The limits are from vacancies of Cd, Zn and S; interstitial Cd, Zn and S; the antisites S on Cd, S on Zn, Cd on S and Zn on S. Of the sites of Zn and S, only three each were calculated. Net charges are in brackets, with any spin. With its electrons paired, each is taken at its usual charges, or, if it has none, at growing charges of both signs, up to one that is too great for it, and beyond 4 only as far as its ions' full charges lead. Unpaired electrons are tried where one of those states has a level for them. A listed state needn't be the defect's stable one anywhere in the gap, and at a high charge may include carriers that the host traps beside it. The supercell has 180 atoms, and its images lie 11.6 Å apart. There, at one mean-value k-point, away from Γ, VASP relaxed 95 defect structures with PBEsol, and then, with r²SCAN, each defect's best at each charge that it held. A relaxation stops, often at its first step in the second functional, once it is predicted to gain under 4 meV more in the first or 8 meV in the second, and that gain is counted. One that runs out of steps may have up to 50 meV left. The size correction (after Kumagai and Oba) uses a static permittivity of 8.5 to 8.8 by axis.", "A limit is the Fermi level at which the first of these native defects costs nothing, and says nothing of whether a dopant dissolves or is shallow.", "The remaining notes are on the crystal's structure and ground state.", "The gap in r²SCAN is typically 20 to 30% too narrow, by our tests."], "caution": "Some of these results are doubtful; see the notes after them.", "structure": {"cell": {"a": 3.864, "c": 31.972}, "sites": [["Cd", "1a", 0, 0, 0], ["Cd", "1a", 0, 0, 0.2094], ["Zn", "1a", 0, 0, 0.4092], ["Zn", "1a", 0, 0, 0.6029], ["Zn", "1a", 0, 0, 0.7966], ["Zn", "1b", "1/3", "2/3", 0.1027], ["Zn", "1b", "1/3", "2/3", 0.3123], ["Zn", "1b", "1/3", "2/3", 0.506], ["Zn", "1b", "1/3", "2/3", 0.6998], ["Zn", "1b", "1/3", "2/3", 0.8932], ["S", "1a", 0, 0, 0.0791], ["S", "1a", 0, 0, 0.2885], ["S", "1a", 0, 0, 0.4822], ["S", "1a", 0, 0, 0.676], ["S", "1a", 0, 0, 0.8697], ["S", "1b", "1/3", "2/3", 0.1754], ["S", "1b", "1/3", "2/3", 0.3854], ["S", "1b", "1/3", "2/3", 0.5791], ["S", "1b", "1/3", "2/3", 0.7728], ["S", "1b", "1/3", "2/3", 0.9659]], "relaxed_in": "r²SCAN", "starting_structure": "a calculated one from the Materials Project"}, "values": {"host_band_gap_eV": 2.56, "p_type_limit_above_valence_band_eV": -0.51, "n_type_limit_below_conduction_band_eV": 0.15, "growth_for_these_limits": "the best for each doping", "are_only_lower_bounds": true}, "ground_state": {"method": "r²SCAN", "program": "our DFT code", "energy_above_hull_meV_per_atom": 23, "magnetic_order": "none"}, "notes_on_the_results": {"notes": ["Aligned by the mean electrostatic potential, HSE06's valence-band top lies 0.41 eV below r²SCAN's, and its conduction-band bottom 0.21 eV above r²SCAN's, whose gap is 1.95 eV with the supercell's settings. The chemical potentials are bounded by the crystal's competing phases, calculated in our DFT code with r²SCAN at 0 K. Any lower form of its own formula is ignored. These energies put the crystal 23 meV per atom above its competing phases of other formulas, which is within the functional's error, so it is taken as level with them, which narrows the chemical potentials' range or fixes them.", "p-type limit: −0.51 eV, counted from the valence-band top into the gap, and so inside the band. Only with the Fermi level there would the S vacancy (2+) and S on Cd (2+) cost nothing. In a gap this wide, the error in that edge leaves it open whether p-type doping is hindered. This is with chemical potentials, counted from the elements at 0 K, of −1.44 eV for Cd, −1.78 eV for Zn and −0.18 eV for S, in equilibrium with solid CdS from the Materials Project and solid ZnS from the Materials Project.", "In that growth, with the Fermi level at the valence-band top, the formation energies, in the order in which the donors would pin it, are 1.02 eV for the S vacancy (2+), 1.02 eV for S on Cd (2+), 1.17 eV for interstitial Cd (2+), 1.33 eV for interstitial Zn (2+), 1.85 eV for S on Zn (2+), 2.40 eV for Cd on S (2+), 1.24 eV for S on Cd (+, spin 1/2), 3.05 eV for Zn on S (2+), 2.04 eV for S on Zn (+, spin 1/2), 2.67 eV for interstitial Zn (+, spin 1/2), 2.86 eV for the S vacancy (+, spin 1/2), 2.98 eV for interstitial Cd (+, spin 1/2), 3.61 eV for Cd on S (+, spin 1/2) and 3.83 eV for Zn on S (+, spin 1/2). Around the S vacancy (2+), its 4 nearest Zn (at first 2.35 Å away) move about 0.65 Å outwards.", "n-type limit: 0.15 eV, counted from the conduction-band bottom into the gap. With the Fermi level there, the Cd vacancy (2−) costs nothing. The mean of this limit and that from DD-RSH-CAM's edge is too near zero to tell whether n-type doping is hindered. This is with chemical potentials, counted from the elements at 0 K, of 0.00 eV for Cd, −0.34 eV for Zn and −1.62 eV for S, in equilibrium with elemental Cd, solid CdS from the Materials Project and solid ZnS from the Materials Project.", "In that growth, with the Fermi level at the conduction-band bottom, the formation energies, in the order in which the acceptors would pin it, are −0.30 eV for the Cd vacancy (2−), −0.03 eV for the S vacancy (−, spin 1/2), −0.05 eV for the S vacancy (2−), 0.12 eV for the Zn vacancy (2−), 2.34 eV for Cd on S (2−), 2.36 eV for Zn on S (2−), 1.25 eV for the Cd vacancy (−, spin 1/2), 2.91 eV for interstitial S (2−), 1.77 eV for the Zn vacancy (−, spin 1/2), 2.10 eV for Cd on S (−, spin 1/2), 2.14 eV for Zn on S (−, spin 1/2) and 3.39 eV for interstitial S (−, spin 1/2). Where a defect costs more at a greater charge, by these energies it never takes that charge with the Fermi level in the gap. Around the Cd vacancy (2−), its 4 nearest S (at first 2.48 to 2.53 Å away) move by 0.1 to 0.3 Å inwards.", "HSE06 often falls short in a gap this wide. DD-RSH-CAM, a hybrid whose exact exchange follows the crystal's screening in r²SCAN, puts the band edges 3.1 eV apart, by our DFT code and without spin–orbit coupling. With its edges in place of HSE06's, the same defects would give a p-type limit of −0.15 eV and an n-type limit of 0.38 eV. In our tests on four oxides and nitrides, published n-type limits lay within about 0.2 eV of DD-RSH-CAM's, and three p-type ones between the two hybrids'.", "S on Cd (4+), S on Cd (3+), S on Zn (4+), S on Zn (3+), Cd on S (4+), Cd on S (3+), Zn on S (4+) and Zn on S (3+) are left out, since each doesn't hold that charge here, and takes electrons from the valence band or from distant atoms. Cd on S (4−), Cd on S (3−), Zn on S (4−) and Zn on S (3−) are left out, since each doesn't hold that charge here, and gives electrons to the conduction band or to distant atoms. Whether a defect holds a charge was tested only in PBEsol or r²SCAN, so a state that is left out might be held with the Fermi level between r²SCAN's band edge and HSE06's. Both limits lie beyond r²SCAN's own band edges, so such a state could pin the Fermi level sooner.", "A separate study of Zn on Cd found a state at a charge of +1 that isn't counted here. In the same growth it would put the p-type limit at 0.00 eV, so the one that is given may be too hopeful."]}, "run_times": {"this_property": ["Our DFT code, r²SCAN single point (20 atoms, 36 k-points): 11 s on 4 vCPUs (Intel Xeon 6975P-C).", "Our DFT code, HSE06 single point (20 atoms, 36 k-points): 73 s on 16 vCPUs (AMD EPYC).", "Our DFT code, r²SCAN single point with band energies (20 atoms, 64 k-points, bands at 4 k-points): 19 s on 4 vCPUs (AMD EPYC).", "Our DFT code, r²SCAN DFPT Γ-point phonons, permittivity and Born charges with their ground state (20 atoms, 49 k-points, further k-points of its own for the field's response): 2.2 min on 16 vCPUs (AMD EPYC).", "pydefect, finite-size charge corrections, 121 runs: 2 to 5 s each on 4 vCPUs, summing to 6.9 min.", "Our DFT code, r²SCAN DFPT permittivity and Born charges with their ground state (20 atoms, 49 k-points, further k-points of its own for the field's response): 84 s on 16 vCPUs (AMD EPYC).", "Our DFT code, RPA@r²SCAN dielectric matrix at one q-point with its ground state (20 atoms, 4 k-points, 1,724 empty bands, 150 eV screening cutoff): 47 s on 16 vCPUs (AMD EPYC).", "Our DFT code, DD-RSH-CAM single point (20 atoms, 36 k-points): 1.7 min on 16 vCPUs (AMD EPYC).", "Its runs, timed or not, include those on the perfect crystal, and any on an element, but not those behind its hull of competing phases."]}}